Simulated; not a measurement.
{"formula": "Ag6Au3In2", "space_group": "C2/m", "property": "plasma frequency and Fermi velocity", "method": {"name": "r²SCAN", "program": "The DFT code and BoltzTraP2 26.3.1", "known_error": "In our tests on 28 metals, its plasma frequencies missed the measured ones by 13% in the median and were mostly too high, most of all in the magnets Fe and FeSn, at 1.7 and 2.6 times the measured."}, "notes": ["BoltzTraP2 interpolated the bands from 2240 irreducible k-points. The sums over the Fermi surface are at 300 K, without spin–orbit coupling. The plasma frequency is Drude's, unscreened. All electrons are taken to have one mean free path λ, which isn't calculated. Correlations that make electrons heavier are left out."], "structure": {"cell": {"a": 9.21, "b": 4.206, "c": 10.661, "beta": 105.88}, "sites": [["Ag", "4i", 0.274, 0, 0.9116], ["Ag", "4i", 0.3658, 0, 0.5457], ["Ag", "4i", 0.4514, 0, 0.1774], ["Au", "2a", 0, 0, 0], ["Au", "4i", 0.0923, 0, 0.6383], ["In", "4i", 0.1807, 0, 0.2723]], "relaxed_in": "r²SCAN", "starting_structure": "a calculated one from the Alexandria database"}, "values": {"plasma_frequency_eV": 7.31, "rms_fermi_velocity_1e5_m_per_s": 11.8, "resistivity_times_mean_free_path_1e-16_ohm_m2": 11.2, "lowest_plasma_frequency_eV": 6.66, "highest_plasma_frequency_eV": 7.85, "resistivity_times_mean_free_path_along_best_axis_1e-16_ohm_m2": 9.81, "resistivity_times_mean_free_path_along_worst_axis_1e-16_ohm_m2": 13.3}, "ground_state": {"method": "r²SCAN", "program": "dft", "energy_above_hull_meV_per_atom": 21, "magnetic_order": "none"}, "notes_on_the_results": {"notes": ["The plasma frequency is 7.85 eV at 7° from a, 7.38 along b and 6.66 at 7° from the normal to the ab plane, with a root mean square of 7.31. On their own k-mesh, these sums have 0.27 states per eV and atom at the Fermi level.", "The resistivity times λ is 9.81 × 10⁻¹⁶ Ω m² at 7° from a, 10.9 along b and 13.3 at 7° from the normal to the ab plane, with a harmonic mean of 11.2."]}, "run_times": {"this_property": ["r²SCAN single point with band energies, 10 runs (11 atoms, 240 k-points): from 17 s (bands at 125 k-points) to 33 s (bands at 747 k-points) on 16 vCPUs (AMD EPYC), summing to 4.2 min.", "BoltzTraP2, band interpolation and Boltzmann transport, 4 runs (11 atoms, 8 bands): from 14 s (290 irreducible k-points) to 36 s (2,240 irreducible k-points) on 4 vCPUs (Intel Xeon), summing to 83 s.", "Together these used 73 vCPU-minutes."]}}